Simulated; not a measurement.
{"formula": "Mg5Pt", "space_group": "Cmcm", "property": "relaxed structure and formation energy", "method": {"name": "r²SCAN", "program": "our DFT code", "known_error": "On alloys and other crystals with few anions or none in our tests, it missed measured formation enthalpies by 0.05 eV per atom and volumes by 1.5% on average. Its competing phases and elements may have used any of our builds. Put on one zero, their energies agreed within 0.13 meV per atom in nine of ten, but about one magnetic run in fifty ended in another state."}, "notes": ["The values with spin–orbit coupling rest on a further run, with no atom moved. All the others leave it out. In our tests on six compounds, our DFT code and VASP differed by 0.01 eV per atom on average in the coupling's effect on the formation energy.", "The hull is built from a list of measured and predicted phases of these elements, in the same method. Most of those were relaxed by a learned potential and then loosely by DFT, which in a few left the potential's cell as it was.", "In our tests the cohesive energies of 22 transition metals missed by 0.4 eV per atom on average, and a compound carries its elements' errors in proportion.", "The states at the Fermi level are averaged over about 0.1 eV.", "A label such as Mg1 counts that element's sites, in the structure's order.", "The formation energy is relative to hcp Mg and fcc Pt."], "structure": {"cell": {"a": 3.658, "b": 16.846, "c": 8.206}, "sites": [["Mg", "4a", 0, 0, 0], ["Mg", "4c", 0, 0.3738, 0.25], ["Mg", "4c", 0, 0.5806, 0.25], ["Mg", "8f", 0, 0.1864, 0.0538], ["Pt", "4c", 0, 0.7525, 0.25]], "relaxed_in": "r²SCAN", "before_relaxation": {"source": "a calculated one from the Alexandria database", "space_group": "Cmcm", "cell": {"a": 3.449, "b": 17.166, "c": 8.544}, "sites": [["Mg", "4a", 0, 0, 0], ["Mg", "4c", 0, 0.3771, 0.25], ["Mg", "4c", 0, 0.5797, 0.25], ["Mg", "8f", 0, 0.1839, 0.0476], ["Pt", "4c", 0, 0.7528, 0.25]]}}, "values": {"formation_energy_eV_per_atom": -0.334, "energy_above_hull_meV_per_atom": 79, "cohesive_energy_eV_per_atom": 2.71, "band_gap_eV": 0.0, "states_at_fermi_level_per_eV_per_atom": 0.38, "unenhanced_sommerfeld_coefficient_mJ_per_K2_per_mol_of_atoms": 0.89, "density_g_per_cm3": 4.16, "volume_Å3_per_atom": 21.07, "magnetic_order": "none", "formation_energy_with_spin_orbit_eV_per_atom": -0.32, "band_gap_with_spin_orbit_eV": 0.0, "states_at_fermi_level_with_spin_orbit_per_eV_per_atom": 0.39, "dimensions_of_bonding": 3, "is_polar": false, "nearest_neighbours_Å": {"Mg–Pt": 2.68, "Mg–Mg": 2.95}, "neighbours": {"Mg1": "12 Mg at 3.07 to 3.66 Å", "Mg2": "2 Pt at 2.74 Å (84° apart) and 11 Mg at 3.25 to 3.54 Å", "Mg3": "1 Pt at 2.90 Å and 9 Mg (4 at 3.02, 4 at 3.07 and 1 at 3.48 Å)", "Mg4": "3 Pt (2 at 2.68 and 1 at 2.70 Å) and 8 Mg at 2.95 to 3.25 Å", "Pt": "9 Mg at 2.68 to 2.90 Å"}, "shortest_distances_of_other_pairs_Å": {"Pt–Pt": 3.66}, "lowest_mixture_of_other_formulas": [{"formula": "Mg3Pt", "space_group": "P6_3cm", "share_of_atoms": 0.667, "formation_energy_eV_per_atom": -0.62, "structure_is_from": "the Materials Project"}, {"formula": "Mg", "share_of_atoms": 0.333}], "energy_above_that_mixture_meV_per_atom": 79}, "notes_on_the_results": {"notes": ["DFT reaches this structure both by itself and after a learned potential has taken the relaxation's first steps. No distortion of lower symmetry was looked for, except any that an order of spins or orbitals brings, so the crystal may be unstable against one.", "Another structure of this formula, one from the Materials Project in space group C2/m, is level with the crystal, and its volume is about 7% smaller.", "No moments survive from a start with parallel spins."]}, "run_times": {"relaxation_and_ground_state": ["The learned potential PET-MAD, first guess at the structure, which DFT may not use (12 atoms): 11 s on 4 vCPUs (AMD EPYC).", "Our DFT code, r²SCAN single point, 4 runs (12 atoms): from 10 s (160 k-points, light settings) to 32 s (40 k-points, spin-polarised) on 4 vCPUs (Intel Xeon), summing to 88 s.", "Our DFT code, r²SCAN single point (12 atoms, 360 k-points): 12 s on 16 vCPUs (Intel Xeon).", "Our DFT code, r²SCAN relaxation, 2 runs (12 atoms): 16 s (80 k-points, 8 steps) and 19 s (160 k-points, 5 steps) on 16 vCPUs (Intel Xeon).", "Our DFT code, r²SCAN single point with band energies (12 atoms, 192 k-points, bands at 175 k-points): 16 s on 16 vCPUs (Intel Xeon).", "Our DFT code, r²SCAN single point with density of states (12 atoms, 80 k-points, 640-point k-mesh for the density of states): 7 s on 16 vCPUs (Intel Xeon).", "Our DFT code, r²SCAN+SOC single point with density of states (12 atoms, 80 k-points, 640-point k-mesh for the density of states): 37 s on 16 vCPUs (Intel Xeon).", "Together these used 35 vCPU-minutes."]}}